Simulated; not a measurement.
{"formula": "GaN", "space_group": "P6_3mc", "property": "the electronic permittivity and Born charges in a chosen functional, on the same structure", "method": {"name": "the electrons' response, starting from the crystal as relaxed in r²SCAN", "program": "our DFT code", "settings": {"functional": "pbesol"}, "run_in": "PBEsol", "as_run": ["Our DFT code calculated the response to a field by perturbation theory in PBEsol, on the structure from r²SCAN."], "by_quantity": ["birefringence: PBEsol, on the structure from r²SCAN, of the electrons alone, at long wavelengths; in size", "electronic permittivity: PBEsol, on the structure from r²SCAN", "refractive index: PBEsol, on the structure from r²SCAN, of the electrons alone, at long wavelengths"], "in_general": "Perturbation theory in the chosen functional, with no U, gives the electrons' response to a uniform field, with local fields and exchange and correlation. The structure and magnetic order stay the ground state's, so a difference between functionals is the electrons' alone. Against about 20 crystals' measurements, the mean permittivity in PBEsol was typically 10% high, in r²SCAN 4% high and in HSE06 2% off, more at narrow gaps. Our DFT code, or in a repeat VASP, gives the permittivity and the Born charges, and our own scripts impose the crystal's symmetry and the charges' sum rule, and take square roots for the indices."}, "notes": ["Our DFT code calculated the response to a field by perturbation theory in PBEsol, on the structure from r²SCAN."], "values": {"electronic_permittivity_in_PBEsol": 5.9, "refractive_index_in_PBEsol": 2.429, "birefringence_in_PBEsol": 0.038}, "structure": {"cell": {"a": 3.183, "c": 5.183}, "sites": [["Ga", "2b", "1/3", "2/3", 0], ["N", "2b", "1/3", "2/3", 0.3769]], "relaxed_in": "r²SCAN", "starting_structure": "a calculated one from the Materials Project"}, "notes_on_the_results": {"notes": ["Electronic permittivity ε∞, with the ions held: 5.84 in the plane of a and b and 6.02 along c, with a mean of 5.90. Well below the gap and above the vibrations, the mean gives a refractive index of 2.429, and the birefringence is 0.038, with the higher index for a field along c.", "Born charges in e, as means over directions: Ga +2.66, N −2.66."]}, "run_times": {"this_calculation": ["Our DFT code, PBEsol single point (4 atoms, 486 k-points): 2 s on 4 vCPUs (Intel Xeon).", "Our DFT code, PBEsol DFPT permittivity and Born charges with their ground state (4 atoms, 486 k-points, 1,152-point k-mesh for the field's response in a reduced basis): 48 s on 4 vCPUs (Intel Xeon).", "Together these used 3.3 vCPU-minutes."]}}